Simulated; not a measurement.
{"formula": "MgCrIr2", "space_group": "P4/mmm", "property": "Bader charges", "method": {"name": "r²SCAN, with Bader's analysis of the density", "program": "our DFT code", "known_error": "In our tests on over 100 crystals, our DFT code's and VASP's mean charges of an element differed by 0.01 e in the median, and by about 0.3 e at most, in perchlorates, where our DFT code's match a calculation with all the electrons."}, "notes": ["A Bader charge is not an oxidation state: in a salt it's usually smaller, and in an alloy it also counts how the atoms share the space.", "Our own script averages the atoms' charges, and gives any maximum of the density on a bond between two like atoms of a non-metal or metalloid to those atoms.", "Electrons between the atoms, as in an electride, count as an atom's unless the density has a maximum there.", "The values leave out spin–orbit coupling.", "The remaining notes are on the crystal's structure and ground state.", "r²SCAN puts the magnetic metals Cr, Fe and Co too low in energy beside many of their compounds, so one that has been made can seem unstable, most of all where that element is among its competing phases.", "r²SCAN can give a metal moments that are too large, or that the real one lacks, and can choose the wrong order."], "caution": "The crystal's structure or ground state is in some doubt; see the notes after the results.", "values": {"mean_charges_e": {"Mg": 1.61, "Cr": 1.13, "Ir": -1.37}, "mean_basin_volumes_Å3": {"Mg": 4.8, "Cr": 8.9, "Ir": 21.5}}, "structure": {"cell": {"a": 3.033, "c": 6.163}, "sites": [["Mg", "1a", 0, 0, 0], ["Cr", "1b", 0, 0, 0.5], ["Ir", "2h", 0.5, 0.5, 0.265]], "relaxed_in": "r²SCAN", "starting_structure": "a calculated one from the Alexandria database"}, "ground_state": {"method": "r²SCAN", "program": "our DFT code", "energy_above_hull_meV_per_atom": 10, "magnetic_order": "antiferromagnetic"}, "notes_on_the_results": {"notes": ["The remaining notes are on the crystal's structure and ground state.", "The crystal's relaxation moved far from the starting structure.", "In its magnetic order, a distortion strains the crystal by up to 0.2%, which is averaged out in the structure that is given."]}, "run_times": {"this_property": ["Our DFT code, r²SCAN single point with Bader charges (8 atoms, 704 k-points, spin-polarised): 30 s on 16 vCPUs (AMD EPYC)."]}}